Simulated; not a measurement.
{"formula": "BaTiO3", "space_group": "P6_3/mmc", "property": "point defect", "of": {"defect": "interstitial O"}, "method": {"name": "DD-RSH-CAM supercell at one k-point, with the atoms held where r²SCAN left them after a search in PBEsol, and corrected for its size", "program": "VASP 6.6.1, with our DFT code for the band gap and the permittivities, and pydefect 0.10.1 for the correction"}, "notes": ["VASP then ran DD-RSH-CAM on four of the defect's structures and on the perfect cell, with the atoms held. Those are the states that were stable in r²SCAN or might become so, and the hybrid hasn't tested any other charge. The valence-band top is the perfect cell's highest level, moved by r²SCAN's step from its k-point to the true top, and the gap of 4.3 eV is DD-RSH-CAM's by our DFT code. DD-RSH-CAM's share of exact exchange falls from 100% at short range to 18% at long range, which is the inverse of the crystal's electronic permittivity, and is half way between at 0.3 Å. Where a band edge is made of d levels whose shell isn't full, DD-RSH-CAM's gap can be far too wide: by 1 to 3 eV in the monoxides from MnO to NiO (Liu et al., 2020, J. Phys.: Condens. Matter 32, 015502). In our tests it is 0.7 eV too wide in TiO₂, whose shell is empty, and in LiCoO₂, whose cobalt has no moment, it is 6.5 eV where HSE06 gives 4.2.", "Only its likeliest places were calculated, so a lower one may have been missed. Only the nearest neighbours are listed, so longer bonds may be left out.", "The remaining notes are on the crystal's structure and ground state.", "The crystal lies 8 meV per atom above another structure of this formula, a measured one (COD 9016624) in space group R3m.", "A real form can lie above another if it is made at high pressure or temperature. DFT can also misrank two forms, as r²SCAN puts rutile above anatase, and hcp Co above bcc.", "The gap in r²SCAN is typically 20 to 30% too narrow, by our tests."], "caution": "Some of these results are doubtful; see the notes after them.", "values": {"host_band_gap_eV": 4.28, "stable_charges": [0, -2], "further_charges_may_be_stable": true, "transition_levels": [{"charges": "0/-2", "above_valence_band_eV": 3.04, "below_conduction_band_eV": 1.24}]}, "structure": {"cell": {"a": 5.727, "c": 13.954}, "sites": [["Ba", "2b", 0, 0, 0.25], ["Ba", "4f", "1/3", "2/3", 0.097], ["Ti", "2a", 0, 0, 0], ["Ti", "4f", "1/3", "2/3", 0.6537], ["O", "6h", 0.5179, 0.0358, 0.25], ["O", "12k", 0.1652, 0.3304, 0.5806]], "relaxed_in": "r²SCAN", "starting_structure": "a measured one from the Crystallography Open Database"}, "ground_state": {"method": "r²SCAN", "program": "our DFT code", "energy_above_hull_meV_per_atom": 8, "magnetic_order": "none"}, "notes_on_the_results": {"notes": ["The perfect crystal gains by a distortion that a defect or a carrier set off in another calculation, so it is probably unstable at 0 K, and these numbers are for the undistorted form.", "Charges from 0 to −2 were calculated, in a supercell of 90 atoms whose images lie 9.9 Å apart. There, at one mean-value k-point, away from Γ, VASP relaxed nine defect structures with PBEsol, and then, with r²SCAN, the best at each charge that the defect held. A relaxation stops, often at its first step in the second functional, once it is predicted to gain under 4 meV more in the first or 8 meV in the second, and that gain is counted. One that runs out of steps may have up to 50 meV left. The size correction (after Kumagai and Oba) uses a static permittivity taken as 121 to over 200 by axis. In our DFT code's perturbation theory with r²SCAN a polar vibration is imaginary, at 123i cm⁻¹, so the crystal has no static permittivity of its own, and that vibration is taken as real and very soft.", "As the Fermi level rises through the gap, the defect's charge goes from 0 to −2. (0/−2) lies 3.04 eV above the valence-band top and 1.24 eV below the conduction-band bottom. It takes more than one electron at once (negative U), and there the charge −1 lies 0.62 eV higher. No positive state was found to be stable in the gap.", "Counting from the valence-band top, the study from r²SCAN's energies, in HSE06's gap of 3.3 eV, has (0/−2) at 2.19 eV. That puts (0/−2) 1.12 eV below HSE06's conduction-band bottom.", "At a charge of −2, it has 2 Ti at 1.92 to 1.97 Å, 1 O at 2.16 Å and 2 Ba at 2.51 Å, and one O atom has moved 1.0 Å away from it. At a charge of 0, it has 1 O at 1.46 Å.", "At a charge of 0, DD-RSH-CAM leaves a force of 1.4 eV/Å, net of any in the perfect cell, on an atom, so that state might gain up to some tenths of an eV by relaxing.", "No run was made at a positive charge, since the search stops where PBEsol shows no level of the defect's own for more holes, so such a state isn't ruled out."], "on_the_method": {"known_error": "This sort of defect wasn't checked systematically, but donors' levels deeper than 0.1 eV were 0.4 eV from measured ones on average, and anion vacancies' 0.2 eV."}}, "run_times": {"this_property": ["Our DFT code, r²SCAN DFPT permittivity and Born charges with their ground state (30 atoms, 50 k-points, further k-points of its own for the field's response): 27 s on 16 vCPUs (AMD EPYC).", "Our DFT code, RPA@r²SCAN dielectric matrix at one q-point with its ground state (30 atoms, 4 k-points, 1,653 empty bands, 150 eV screening cutoff): 66 s on 16 vCPUs (AMD EPYC).", "Our DFT code, DD-RSH-CAM single point (30 atoms, 32 k-points): 1.7 min on 16 vCPUs (AMD EPYC).", "Our DFT code, r²SCAN single point (30 atoms, 32 k-points): 21 s on 4 vCPUs (Intel Xeon Platinum 8488C).", "Our DFT code, HSE06 single point (30 atoms, 32 k-points): 66 s on 16 vCPUs (AMD EPYC).", "Our DFT code, r²SCAN single point with band energies (30 atoms, 75 k-points, bands at 4 k-points): 23 s on 4 vCPUs (Intel Xeon 6975P-C).", "Our DFT code, r²SCAN DFPT Γ-point phonons, permittivity and Born charges with their ground state (30 atoms, 50 k-points, further k-points of its own for the field's response): 1.8 min on 16 vCPUs (AMD EPYC).", "pydefect, finite-size charge corrections, 16 runs: 2 to 6 s each on 4 vCPUs, summing to 51 s.", "Its runs, timed or not, include those on the perfect crystal, and the semilocal search for the defect's structures."]}}